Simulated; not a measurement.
{"formula": "LiYF4", "space_group": "I4_1/a", "property": "the electronic and static permittivities, Born charges and optical vibrations at Γ", "method": {"name": "the dielectric response, starting from the crystal as relaxed in r²SCAN", "program": "our DFT code", "run_in": "r²SCAN", "as_run": ["Our DFT code calculated the response to a field and the vibrations at Γ by perturbation theory in r²SCAN, for the relaxed crystal."], "by_quantity": ["birefringence: r²SCAN, of the electrons alone, at long wavelengths; in size", "refractive index: r²SCAN, of the electrons alone, at long wavelengths"], "in_general": "Perturbation theory gives the electronic permittivity and, except in most magnets, the Born charges. Where it can't take the ground state's functional, another stands in. Harmonic vibrations give the ions' part. Against measurements, r²SCAN's electronic permittivity was typically 5% off (HSE06's 2%), at worst 31% high or 66% low, and the top frequency 3%. Across 120 crystals, r²SCAN's static permittivity was typically 4% off below 20, and 21% above. Our DFT code gives the electrons' response and force constants. A repeat uses VASP. Our own scripts take slopes where runs give only forces or Berry phases, impose symmetry and sum rules, find the modes, and apply Gonze and Lee's formulas."}, "notes": ["Our DFT code calculated the response to a field and the vibrations at Γ by perturbation theory in r²SCAN, for the relaxed crystal."], "structure": {"origin_choice": 2, "cell": {"a": 5.158, "c": 10.728}, "sites": [["Li", "4a", 0, 0.25, 0.125], ["Y", "4b", 0, 0.25, 0.625], ["F", "16f", 0.1636, 0.0306, 0.7941]], "relaxed_in": "r²SCAN", "starting_structure": "a measured one from the Crystallography Open Database"}, "values": {"electronic_permittivity": 2.24, "static_permittivity": 7.7, "refractive_index": 1.498, "birefringence": 0.03, "lowest_optical_vibration_at_Γ_in_cm⁻¹": 142, "highest_vibration_at_Γ_without_the_longitudinal_shift_in_cm⁻¹": 473, "highest_vibration_at_Γ_with_the_longitudinal_shift_in_cm⁻¹": 587}, "notes_on_the_results": {"notes": ["Electronic permittivity ε∞, with the ions held: 2.22 in the plane of a and b and 2.30 along c, with a mean of 2.24. Well below the gap and above the vibrations, the mean gives a refractive index of 1.498, and the birefringence is 0.030, with the higher index for a field along c.", "Born charges in e, as means over directions: Li +1.10, Y +3.55, F −1.16 (principal values −1.57, −1.16 and −0.75).", "Static permittivity, with the ions free and the cell held: 7.69 in the plane of a and b and 7.81 along c, with a mean of 7.73. Of the 5.49 that the ions add to the mean, 1.73 comes from the vibration at 142 cm⁻¹ (kinetic energy 89% F), 0.72 from that at 327 cm⁻¹ (77% F and 22% Y) and 0.70 from that at 201 cm⁻¹ (83% F and 11% Li). The polar vibrations' mean frequency, weighted by what each adds and taken over inverse squares, is 203 cm⁻¹.", "Optical vibrations at Γ, without the longitudinal shift, run from 142 to 473 cm⁻¹, and number 33. The lowest one's kinetic energy is 89% F, and the highest one's 67% Li and 33% F. With the field that a long polar wave brings, the highest frequency in any direction is 587 cm⁻¹, and that vibration's kinetic energy is 55% Li and 36% F."]}, "run_times": {"this_calculation": ["Our DFT code, r²SCAN DFPT Γ-point phonons, permittivity and Born charges with their ground state (12 atoms, 75 k-points): 44 s on 16 vCPUs (AMD EPYC)."]}}